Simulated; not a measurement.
{"series": "Guests making the same hops into vacancies of amorphous ZrB₂, in which only the guest changes", "guest": "In", "host": "amorphous ZrB₂", "what": "One In atom on a site of Zr, hopping into a vacancy of that site's element beside it. A real glass needn't diffuse by vacancies, which can close up, above all when it's warm.", "method": "Plane-wave PAW DFT in our DFT code, in neutral cells at the host's own lattice, with a Gaussian smearing of 0.1 eV and no vibrational terms. r²SCAN relaxed the atoms to about 0.025 eV/Å, and ran climbing-image elastic bands to 0.06, at the one k-point (¼, ¼, ¼) and without the program's default test that a top has only one unstable direction. Its energies are single points with a search for lower electronic states, on a shifted 2×2×2 mesh, with a smooth cutoff centred on 510 eV, and are extrapolated to no smearing. PBEsol and RPBE have the same structures, scaled to the host's volume in that functional, with no relaxation or search of their own, so a very low barrier can come out negative. They start from r²SCAN's state, or for a foreign guest from V to Ni afresh, with a moment on it.", "search": "The learned potential PET-MAD-S 1.6 tried 24 random vacancies, each with up to three of its nearest like atoms. 23 stayed open at both ends of a hop with a barrier, and each took its easiest such hop. r²SCAN ran 12 of them for the host's own atom, and these are among those that it confirmed. So they aren't a fair sample of all its sites, and probably favour that atom over a guest. A guest starts from that atom's band. The potential also relaxed three bowed paths for it, and r²SCAN ran the lowest that went another way, if that was about as low. Other neighbours' hops, and the vacancy's way back round the guest, weren't tried.", "definitions": "The substitution energy is that of exchanging a host atom for the guest, with both elements as reservoirs. It and the binding count from any lower state to which the host relaxed once its atom was put back (host_settled_by_eV). A vacancy's formation energy is against its own element too. The binding is positive where the guest makes the vacancy cheaper to form. The barrier is the path's top over its start. The activation over the host's own atom is the guest's barrier, less that atom's on the same hop and less the binding. An element's reference is its crystal, relaxed in each functional: body-centred tetragonal In; hexagonal close-packed Zr. A rate is (kT/h) exp(−barrier/kT), with that prefactor assumed, for a guest that is already at the start. It ignores the hop back, and so is no rate of diffusion. Neighbours lie within 0.45 Å of the sum of the two covalent radii. Charges and volumes are Bader's, and are null where the program warned of unstable basins at or beside the guest, and for Be, whose charges proved erratic. Moments are Hirshfeld's, and in a host that is otherwise no magnet a small one on the cell alone may be an artefact. atoms_near lists those within 3.6 Å of the guest, by their x, y and z from it in Å. band is at the one k-point, and gives each image's distance of the guest from its start in Å, and its energy in eV. Of the other bands, an unfinished one was usually stopped as too high, so its top is no saddle, and one to no well ends under 0.05 eV below its top. band's_warnings are the program's own codes. estimated_change_at_a_relaxed_volume_eV comes from the pressures and the bulk modulus, and isn't included in any value.", "lab_check": "This sort of host hasn't been checked. In metallic glasses, changes between guests in the main method's mean activation over the host's own atom missed those in measured activation energies of diffusion by 105% of their size.", "known_errors": "Sites differ, and one guest's barriers in one host scatter by a median 60% of their mean. A missed path leaves a barrier too high. Twice as many bowed paths from another seed moved 48 barriers by a mean of 0.000 eV (0.0% of their mean size). Going from the one k-point to the mesh moved 1309 barriers of voids and vacancies by a mean of 0.05 eV (5% of their mean size), and a 3×3×3 mesh then moved 16 voids' barriers by a mean of 0.02 eV (1% of their mean size). VASP's r²SCAN, on the same structures, differed from 23 barriers by a mean of 0.005 eV (0.5% of their mean size). The test of a top's order left 13 voids' barriers unchanged, 12 of them in metallic glasses. Three more, in trial cells of nitrides, gave no comparison, as the repeat found a lower start. No larger cell was tried.", "the_host": {"cells": "3 periodic cells with no surface, chosen from four or five for a low energy and no strong Bragg peak, though so small a cell can be partly ordered or demixed. Learned potentials quenched them from the melt (NEP89, under 1 GPa, at about 9 and 40 K/ps). The learned PET-MAD-S 1.6 annealed each briefly and kept whichever of 600 or more local disturbances, swaps of unlike atoms among them, lowered it, and r²SCAN relaxed it to about zero stress. Such a glass can still settle further, and a deposited film can be more porous, less pure or crystalline.", "atoms_in_a_cell": {"B": 80, "Zr": 40}, "in_r²SCAN_without_spin": {"density_g_cm3": 5.58, "one_cell's_rough_bulk_modulus_GPa": 190, "states_at_the_Fermi_level_per_eV_and_atom": 0.25, "mean_Bader_charges_e": {"B": -0.79, "Zr": 1.57}}}, "over_the_hops": {"on_Zr_sites": {"substitution_energy_eV": {"count": 4, "mean": {"r²SCAN": 3.27, "PBEsol": 3.27, "RPBE": 3.3}, "r²SCAN's_range": [2.86, 3.58], "r²SCAN's_standard_error": 0.15, "methods'_agreement_beyond_0.05_eV": {"on_each_member's_sign": {"agree": 4, "disagree": 0}, "on_each_pair's_order": {"agree": 5, "disagree": 0, "too_close_to_tell": 1}}}, "binding_to_the_vacancy_eV": {"count": 3, "mean": {"r²SCAN": 0.3, "PBEsol": 0.31, "RPBE": 0.3}, "r²SCAN's_range": [0.18, 0.41], "r²SCAN's_standard_error": 0.07, "methods'_agreement_beyond_0.05_eV": {"on_each_member's_sign": {"agree": 3, "disagree": 0}, "on_each_pair's_order": {"agree": 2, "disagree": 0, "too_close_to_tell": 1}}}, "barrier_eV": {"count": 2, "mean": {"r²SCAN": 0.36, "PBEsol": 0.46, "RPBE": 0.4}, "r²SCAN's_range": [0.1, 0.62], "r²SCAN's_standard_error": 0.26, "methods'_agreement_beyond_0.05_eV": {"on_each_member's_sign": {"agree": 2, "disagree": 0}, "on_each_pair's_order": {"agree": 1, "disagree": 0}}}, "activation_over_the_host's_own_atom_eV": {"count": 2, "mean": {"r²SCAN": -1.25, "PBEsol": -1.29, "RPBE": -1.24}, "r²SCAN's_range": [-1.86, -0.65], "r²SCAN's_standard_error": 0.6, "methods'_agreement_beyond_0.05_eV": {"on_each_member's_sign": {"agree": 2, "disagree": 0}, "on_each_pair's_order": {"agree": 1, "disagree": 0}}}}}, "hops": [{"hop": 1, "cell": 1, "between_sites_of": "Zr", "doubts": ["Some of these results are doubtful; see the notes after them."], "barrier_eV": {"r²SCAN": 0.62, "PBEsol": 0.72, "RPBE": 0.66}, "end_over_start_eV": {"r²SCAN": 0.58, "PBEsol": 0.68, "RPBE": 0.63}, "substitution_energy_eV": {"r²SCAN": 2.86, "PBEsol": 2.86, "RPBE": 2.84}, "binding_to_the_vacancy_eV": {"r²SCAN": 0.18, "PBEsol": 0.2, "RPBE": 0.19}, "activation_over_the_host's_own_atom_eV": {"r²SCAN": -0.65, "PBEsol": -0.68, "RPBE": -0.64}, "barrier_of_the_host's_own_atom_eV": {"r²SCAN": 1.09, "PBEsol": 1.2, "RPBE": 1.11}, "vacancy's_formation_energy_with_no_guest_eV": {"r²SCAN": 4.15, "PBEsol": 4.43, "RPBE": 3.87}, "log10_of_the_hop's_rate_per_s": {"100 °C": {"r²SCAN": 4.5, "PBEsol": 3.1, "RPBE": 4.0, "spread": 1.4}, "400 °C": {"r²SCAN": 8.5, "PBEsol": 7.7, "RPBE": 8.2, "spread": 0.8}}, "in_r²SCAN": {"with_no_vacancy": {"distance_from_the_site_Å": 0.5, "neighbours": {"B": {"count": 3, "shortest_Å": 2.44, "mean_Å": 2.52}, "Zr": {"count": 6, "shortest_Å": 2.9, "mean_Å": 3.11}}, "charge_e": 0.32, "volume_Å³": 18.2, "moment_μB": 0.0}, "at_the_start": {"neighbours": {"B": {"count": 4, "shortest_Å": 2.44, "mean_Å": 2.55}, "Zr": {"count": 6, "shortest_Å": 3.01, "mean_Å": 3.26}}, "charge_e": 0.46, "volume_Å³": 19.4, "moment_μB": 0.0, "atoms_near": "B -1.63 1.82 0.01; B -1.06 -0.84 -2.06; B 1.22 0.85 2.13; B 2.15 0.40 -1.58; B -0.19 -2.28 -1.51; B 2.47 -1.08 -0.75; Zr 0.25 2.86 0.90; Zr 1.68 -1.75 1.80; B 1.49 -2.46 -0.95; B -2.33 -1.86 -1.18; B -2.00 1.89 1.67; Zr -3.27 -0.05 0.23; B 0.25 -3.29 -0.03; Zr 3.10 1.09 0.52; B 0.69 -0.21 3.34; B -2.57 1.85 -1.30; Zr -1.64 -2.69 1.41; Zr 1.28 -1.17 -3.04; B -0.21 -1.64 3.16; B -1.31 3.15 -1.05"}, "at_the_top": {"neighbours": {"B": {"count": 4, "shortest_Å": 2.25, "mean_Å": 2.4}, "Zr": {"count": 5, "shortest_Å": 2.98, "mean_Å": 3.33}}, "charge_e": 0.85, "volume_Å³": 16.9, "moment_μB": 0.0, "atoms_near": "B -0.98 -1.96 -0.50; B 2.20 -0.74 -0.02; B -1.29 2.04 0.52; B -1.75 0.82 1.66; B -1.02 -1.31 -2.17; B -2.63 0.75 0.33; B 2.28 -0.02 -1.60; B 0.44 2.75 0.34; B 2.77 0.82 -0.18; Zr 0.29 1.66 2.46; Zr 1.28 -2.33 -1.49; B -1.77 0.49 -2.53; B 2.15 2.13 0.79; B -0.70 2.05 -2.42; B -0.64 3.17 -0.90; B -0.22 -3.36 0.17; B 2.55 -2.21 0.82; Zr 0.63 0.04 -3.42; B -1.99 -2.87 0.56; Zr 1.72 2.53 -1.78"}, "moving_most_across_the_top": "the guest", "at_the_end": {"neighbours": {"B": {"count": 5, "shortest_Å": 2.29, "mean_Å": 2.44}, "Zr": {"count": 5, "shortest_Å": 3.02, "mean_Å": 3.23}}, "charge_e": 0.85, "volume_Å³": 16.1, "moment_μB": 0.0}, "jump_Å": 2.36, "neighbours_left_behind": 6, "other_atoms_that_moved_over_1_Å": [], "band": [[0.0, 0.0], [0.2, 0.05], [0.5, 0.16], [1.0, 0.36], [1.5, 0.59], [1.9, 0.71], [2.4, 0.67]], "moved_with_spin": false, "rise_in_the_cell's_pressure_from_start_to_top_GPa": 0.29, "estimated_change_at_a_relaxed_volume_eV": {"barrier": 0.0}}, "notes_on_the_results": {"doubts": ["The end lies under 0.05 eV below the top, on the band or in the single points, so the guest may fall straight back."]}}, {"hop": 2, "cell": 1, "between_sites_of": "Zr", "no_barrier": "From both sites the guest relaxed to within 1 Å of one place, so it makes no hop between them.", "substitution_energy_eV": {"r²SCAN": 3.31, "PBEsol": 3.44, "RPBE": 3.34}, "binding_to_the_vacancy_eV": {"r²SCAN": 0.31, "PBEsol": 0.35, "RPBE": 0.32}, "barrier_of_the_host's_own_atom_eV": {"r²SCAN": 1.7, "PBEsol": 1.94, "RPBE": 1.72}, "vacancy's_formation_energy_with_no_guest_eV": {"r²SCAN": 3.8, "PBEsol": 4.2, "RPBE": 3.57}, "in_r²SCAN": {"with_no_vacancy": {"distance_from_the_site_Å": 0.6, "neighbours": {"B": {"count": 3, "shortest_Å": 2.5, "mean_Å": 2.56}, "Zr": {"count": 6, "shortest_Å": 2.94, "mean_Å": 3.15}}, "charge_e": 0.39, "volume_Å³": 18.1, "moment_μB": 0.0}, "at_the_start": {"neighbours": {"B": {"count": 3, "shortest_Å": 2.44, "mean_Å": 2.48}, "Zr": {"count": 6, "shortest_Å": 2.9, "mean_Å": 3.24}}, "charge_e": 0.46, "volume_Å³": 18.9, "moment_μB": 0.0, "atoms_near": "B 0.13 -1.48 1.94; B -0.14 -2.40 0.48; B 0.98 1.98 1.28; B 1.94 -1.89 -0.40; B -2.14 0.30 -1.90; Zr 1.19 2.45 -1.01; B -0.36 -0.18 2.88; Zr 0.27 0.00 -2.97; B 1.38 -1.88 -1.96; B -1.23 1.89 -2.09; B 0.41 1.47 2.68; Zr -1.71 -2.19 -1.47; B -3.13 -0.20 -0.42; B -2.10 0.50 2.40; B -3.09 0.86 1.11; Zr 3.05 -0.03 -1.50; Zr -2.51 -1.81 1.44; B 0.74 -3.22 -0.89"}}}, {"hop": 3, "cell": 2, "between_sites_of": "Zr", "barrier_eV": {"r²SCAN": 0.1, "PBEsol": 0.2, "RPBE": 0.13}, "end_over_start_eV": {"r²SCAN": -0.06, "PBEsol": -0.07, "RPBE": -0.05}, "substitution_energy_eV": {"r²SCAN": 3.58, "PBEsol": 3.56, "RPBE": 3.64}, "binding_to_the_vacancy_eV": {"r²SCAN": 0.41, "PBEsol": 0.38, "RPBE": 0.39}, "activation_over_the_host's_own_atom_eV": {"r²SCAN": -1.86, "PBEsol": -1.89, "RPBE": -1.84}, "barrier_of_the_host's_own_atom_eV": {"r²SCAN": 1.54, "PBEsol": 1.71, "RPBE": 1.58}, "vacancy's_formation_energy_with_no_guest_eV": {"r²SCAN": 5.12, "PBEsol": 5.4, "RPBE": 4.78}, "log10_of_the_hop's_rate_per_s": {"100 °C": {"r²SCAN": 11.6, "PBEsol": 10.3, "RPBE": 11.1, "spread": 1.3}, "400 °C": {"r²SCAN": 12.4, "PBEsol": 11.7, "RPBE": 12.1, "spread": 0.7}}, "in_r²SCAN": {"with_no_vacancy": {"distance_from_the_site_Å": 0.2, "neighbours": {"B": {"count": 7, "shortest_Å": 2.4, "mean_Å": 2.53}, "Zr": {"count": 5, "shortest_Å": 2.93, "mean_Å": 3.05}}, "charge_e": 0.63, "volume_Å³": 15.8, "moment_μB": 0.0}, "at_the_start": {"neighbours": {"B": {"count": 7, "shortest_Å": 2.31, "mean_Å": 2.46}, "Zr": {"count": 4, "shortest_Å": 3.0, "mean_Å": 3.06}}, "charge_e": 0.7, "volume_Å³": 16.5, "moment_μB": 0.0, "atoms_near": "B 1.82 -0.22 -1.41; B -0.27 -2.32 -0.34; B -1.16 -1.79 1.13; B 1.05 0.48 2.12; B 1.05 1.30 -1.86; B -2.39 -0.58 0.59; B 0.18 1.92 1.88; Zr -1.33 0.13 2.69; B -0.21 2.50 -1.73; Zr -0.21 -1.38 -2.71; Zr 2.66 1.42 0.47; B -1.33 2.44 1.31; B -0.99 2.97 -0.30; Zr -2.68 1.15 -1.21"}, "at_the_top": {"neighbours": {"B": {"count": 4, "shortest_Å": 2.19, "mean_Å": 2.24}, "Zr": {"count": 3, "shortest_Å": 2.92, "mean_Å": 3.05}}, "charge_e": 0.75, "volume_Å³": 17.4, "moment_μB": 0.0, "atoms_near": "B -0.90 -1.89 -0.62; B 1.29 0.29 -1.77; B 0.54 1.02 1.90; B -1.77 -1.31 0.85; B 0.46 1.76 -2.16; Zr 2.16 1.95 0.22; B -0.36 2.43 1.63; B -2.97 -0.13 0.32; Zr -1.87 0.62 2.37; Zr -0.73 -0.87 -2.93; B 2.94 -0.06 -1.15; B 2.19 0.53 2.31; B 0.42 -3.05 -1.03; B -1.47 -1.86 2.49; B -1.86 2.91 1.03"}, "moving_most_across_the_top": "the guest", "at_the_end": {"neighbours": {"B": {"count": 6, "shortest_Å": 2.34, "mean_Å": 2.53}, "Zr": {"count": 5, "shortest_Å": 3.09, "mean_Å": 3.42}}, "charge_e": 1.06, "volume_Å³": 15.7, "moment_μB": 0.0}, "jump_Å": 2.35, "neighbours_left_behind": 7, "other_atoms_that_moved_over_1_Å": [], "band": [[0.0, 0.0], [0.4, 0.07], [0.8, 0.12], [1.0, 0.11], [1.7, 0.02], [2.0, -0.01], [2.4, -0.03]], "moved_with_spin": false, "rise_in_the_cell's_pressure_from_start_to_top_GPa": 0.25, "estimated_change_at_a_relaxed_volume_eV": {"barrier": 0.0}}}, {"hop": 4, "cell": 3, "between_sites_of": "Zr", "no_barrier": "From both sites the guest relaxed to within 1 Å of one place, so it makes no hop between them.", "no_binding": "The guest's places with and without the vacancy are 3.2 Å apart, so the difference between two sites would count as binding.", "doubts": ["At the start, the guest lies over 1 Å from its place in the hop of the host's own atom."], "substitution_energy_eV": {"r²SCAN": 3.35, "PBEsol": 3.23, "RPBE": 3.38}, "barrier_of_the_host's_own_atom_eV": {"r²SCAN": 0.85, "PBEsol": 0.74, "RPBE": 0.92}, "vacancy's_formation_energy_with_no_guest_eV": {"r²SCAN": 3.72, "PBEsol": 4.1, "RPBE": 3.45}, "in_r²SCAN": {"with_no_vacancy": {"distance_from_the_site_Å": 0.1, "neighbours": {"B": {"count": 6, "shortest_Å": 2.35, "mean_Å": 2.44}, "Zr": {"count": 7, "shortest_Å": 3.02, "mean_Å": 3.25}}, "charge_e": 0.65, "volume_Å³": 16.4, "moment_μB": 0.0}, "at_the_start": {"neighbours": {"B": {"count": 3, "shortest_Å": 2.51, "mean_Å": 2.61}, "Zr": {"count": 4, "shortest_Å": 3.08, "mean_Å": 3.35}}, "charge_e": 0.6, "volume_Å³": 20.6, "moment_μB": 0.0, "atoms_near": "B -2.10 1.15 -0.75; B -2.57 -0.37 0.33; B 1.25 1.84 1.55; B 1.54 2.26 -0.05; B -0.78 -2.69 0.51; B 1.60 1.63 -1.82; B -2.28 -2.04 -0.07; Zr 0.84 -0.53 2.91; B -0.15 1.80 2.51; B 2.87 -1.12 -1.02; Zr 1.83 -2.63 0.59; B -0.24 -2.65 2.07; B -1.98 2.79 -0.07; B 3.03 0.59 -1.55; B 1.88 -2.21 -1.90; Zr 3.32 0.52 1.03; Zr -0.46 3.00 -1.83; B 0.51 1.44 -3.20; B -2.07 1.17 -2.64"}}}], "run_times": ["r²SCAN relaxations and elastic bands in our DFT code, for a hop into a vacancy, 4 runs (119 atoms): 21 to 36 s each on one H200.", "searches for lower electronic states, and single points in r²SCAN, PBEsol and RPBE, in our DFT code, 5 runs (119 to 120 atoms): 20 to 60 s each on one H200.", "a search for paths on the learned potential PET-MAD-S 1.6, 4 runs (119 atoms): 72 to 414 s each on 4 vCPUs (AMD EPYC, Intel Xeon).", "r²SCAN relaxations and elastic bands in our DFT code, for a hop into a vacancy, 4 runs (119 atoms): 18 to 27 s each on one H100.", "searches for lower electronic states, and single points in r²SCAN, PBEsol and RPBE, in our DFT code, 10 runs (119 to 120 atoms): 22 to 56 s each on one H100.", "r²SCAN relaxations in our DFT code, of a guest on the host's site, 4 runs (120 atoms): 81 to 114 s each on 8 vCPUs (AMD EPYC 9755).", "r²SCAN relaxation of an element's crystal in our DFT code, 2 runs (1 to 2 atoms): 12 to 19 s each on 8 vCPUs (AMD EPYC).", "PBEsol relaxation of an element's crystal in our DFT code, 2 runs (1 to 2 atoms): 8 to 16 s each on 8 vCPUs (AMD EPYC).", "RPBE relaxation of an element's crystal in our DFT code, 2 runs (1 to 2 atoms): 9 to 20 s each on 8 vCPUs (AMD EPYC)."]}